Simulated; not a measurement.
{"formula": "Ti2Sn3O10", "space_group": "Cmm2", "property": "orbital make-up of the electronic states", "method": {"name": "r²SCAN, with Löwdin's projections of the states", "program": "our DFT code", "known_error": "In our tests on 61 crystals, our DFT code and VASP agreed within 0.05 eV on a centre and 1 point on a share nine times in ten, but another choice of orbitals often changes a share by 10 to 60% of itself, and typically moves a centre by 0.1 eV, or by 0.3 for an early metal's d and 0.7 for a metal's p."}, "notes": ["Our DFT code projects the states on free atoms' orbitals, made orthogonal by Löwdin's method, and our own script averages over energy, so counts and shares are approximate.", "A shell's centre is the mean energy of the middle 80% of its filled states, over all its element's atoms, and its marks are the means around their 10% and 90% points. Its count includes its share of the bonds, so a formally empty shell has one too.", "What a shell has below the lowest energy that is counted, as in the 2s bands of N, O and F, is left out, so its count can be short.", "Energies are from the valence-band top, and states are counted down to −12 eV, or −17 for Sn 5s. A shell may have gaps between its marks, so its centre is a mean and needn't be a level. Weight in a distant band can pull a mark far out, and the centre too.", "The shares of the highest filled and the lowest empty state are means over any states that are degenerate with them. Those within 0.3 eV can differ, since a flatter band nearby can outweigh that state.", "The rest of the states lies in shells that aren't named, such as most elements' outer s, or in no orbital, as between the atoms. Most metals' empty p shells aren't projected on, so their neighbours' counts and shares take in part of that weight.", "These states are calculated without spin–orbit coupling, which would split Sn 5p.", "The remaining notes are on the crystal's structure and ground state.", "The gap in r²SCAN is typically 20 to 30% too narrow, by our tests."], "structure": {"cell": {"a": 6.634, "b": 6.643, "c": 15.552}, "sites": [["Ti", "2a", 0, 0, 0], ["Ti", "2a", 0, 0, 0.1942], ["Ti", "2a", 0, 0, 0.5923], ["Ti", "2b", 0, 0.5, 0.4989], ["Sn", "2a", 0, 0, 0.3975], ["Sn", "2a", 0, 0, 0.7962], ["Sn", "2b", 0, 0.5, 0.0977], ["Sn", "2b", 0, 0.5, 0.2973], ["Sn", "2b", 0, 0.5, 0.692], ["Sn", "2b", 0, 0.5, 0.8984], ["O", "4d", 0.297, 0, 0.1965], ["O", "4d", 0.2971, 0, 0.9987], ["O", "4d", 0.3008, 0, 0.5899], ["O", "4d", 0.3058, 0, 0.7954], ["O", "4d", 0.3085, 0, 0.4012], ["O", "4e", 0, 0.1869, 0.0973], ["O", "4e", 0, 0.1912, 0.2928], ["O", "4e", 0, 0.191, 0.6906], ["O", "4e", 0, 0.1909, 0.9018], ["O", "4e", 0, 0.1989, 0.5008]], "relaxed_in": "r²SCAN", "starting_structure": "a calculated one from the Materials Project"}, "values": {"filled_shells": {"Ti 3d": {"electrons_per_atom": 1.9, "centre_eV": -3.45, "lower_mark_eV": -5.5, "upper_mark_eV": -1.7}, "Sn 5s": {"electrons_per_atom": 0.6, "centre_eV": -6.78, "lower_mark_eV": -7.6, "upper_mark_eV": -4.6}, "Sn 5p": {"electrons_per_atom": 0.8, "centre_eV": -4.22, "lower_mark_eV": -5.6, "upper_mark_eV": -2.4}, "O 2p": {"electrons_per_atom": 5.0, "centre_eV": -2.65, "lower_mark_eV": -5.5, "upper_mark_eV": -0.9}}, "shares_within_0.3_eV_of_the_valence_band_top_percent": {"O 2p": 98, "the rest": 1}, "shares_within_0.3_eV_of_the_conduction_band_bottom_percent": {"Ti 3d": 80, "Sn 5s": 10, "O 2p": 7, "Sn 5p": 1, "the rest": 3}, "shares_of_the_highest_filled_state_percent": {"O 2p": 99}, "shares_of_the_lowest_empty_state_percent": {"Ti 3d": 80, "Sn 5s": 13, "O 2p": 4, "the rest": 3}}, "ground_state": {"method": "r²SCAN", "program": "our DFT code", "energy_above_hull_meV_per_atom": 32, "magnetic_order": "none"}, "run_times": {"this_property": ["Our DFT code, r²SCAN single point with density of states (30 atoms, 108 k-points, 576-point k-mesh for the density of states): 1.7 min on 16 vCPUs (AMD EPYC)."]}}